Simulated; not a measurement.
{"formula": "KI", "space_group": "Fm-3m", "property": "relaxed structure and ground state", "method": {"name": "rev-vdW-DF2", "program": "VASP 6.6.1", "in_general": "The crystal is relaxed with density functional theory in VASP, a plane-wave PAW code, using rev-vdW-DF2, a nonlocal van der Waals functional, with spin. DFT starts from a learned potential's guess (PET-MAD or PET-OMat) where that lies near the starting structure, and from the starting structure too where the guess goes far. A few collinear magnetic orders are tried wherever a moment survives, and the relaxation keeps the starting symmetry unless such an order lowers it. All this is at 0 K, for perfectly ordered crystals, without zero-point energy, spin–orbit coupling or a Hubbard U. VASP gives the energies, forces and stresses, and our own optimiser moves the atoms and the cell, with the stress corrected for the finite cutoff.", "caveats": ["Spin–orbit coupling, which is left out, may narrow this gap. In our tests on 207 iodides, pooled over methods from PBE and r²SCAN to hybrids and G₀W₀, it took 0.2 eV off the gap in the median, and up to 0.5."]}, "structure": {"cell": {"a": 7.025}, "sites": [["K", "4a", 0, 0, 0], ["I", "4b", 0.5, 0.5, 0.5]], "relaxed_in": "rev-vdW-DF2", "starting_structure": "a measured one from the Crystallography Open Database", "before_relaxation": {"space_group": "Fm-3m", "cell": {"a": 7.049}, "sites": [["K", "4a", 0, 0, 0], ["I", "4b", 0.5, 0.5, 0.5]]}}, "values": {"volume_Å3_per_atom": 43.34, "density_g_per_cm3": 3.18, "formation_energy_eV_per_atom": -1.525, "band_gap_eV": 3.85, "least_direct_gap_eV": 3.85, "magnetic_order": "none"}, "measured": ["Measured at an unlisted temperature: a = 7.066 Å (Wyckoff, Crystal Structures, volume 1, 1963; COD 9008654). The relaxed volume is 1.7% smaller.", "The calculation began from the structure of COD 9009735 (the Crystallography Open Database).", "That cell is probably in kX units, and so 0.2% too short, which makes its volume 0.6% too small."], "notes_on_the_results": {"notes": ["Relaxed KI: space group Fm-3m, 2 atoms in the primitive cell, 43.34 Å³ per atom, 3.18 g/cm³", "Neighbours: K has 6 I at 3.51 Å [KI₆ octahedron]. I has 6 K at 3.51 Å.", "Formation energy: −1.525 eV per atom, from bcc K (space group Im-3m) and solid I₂ (space group Cmce).", "Magnetism: no moments survive from a start with parallel spins.", "Band gap (rev-vdW-DF2): 3.85 eV, direct, at Γ. Spin–orbit coupling, which is left out, may narrow this gap. In our tests on 207 iodides, pooled over methods from PBE and r²SCAN to hybrids and G₀W₀, it took 0.2 eV off the gap in the median, and up to 0.5."]}, "run_times": {"this_calculation": ["VASP, rev-vdW-DF2 single point (2 atoms, 4×4×4 k-mesh, spin-polarised, light settings): 10 s on 16 vCPUs (AMD EPYC).", "The learned potential PET-OMat, finite-difference Hessian to precondition DFT's relaxation, 2 runs (2 atoms): 11 s each on 4 vCPUs (AMD EPYC).", "VASP, rev-vdW-DF2 relaxation, 2 runs (2 atoms, 3 steps): 26 s (4×4×4 k-mesh) and 37 s (6×6×6 k-mesh) on 16 vCPUs (AMD EPYC).", "VASP, rev-vdW-DF2 single point with band energies (2 atoms, 5×5×5 k-mesh, bands at 49 k-points): 17 s on 16 vCPUs (AMD EPYC).", "Together these used 25 vCPU-minutes."]}}